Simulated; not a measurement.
{"material": "amorphous Y₀.₇Si₀.₃O₁N₀.₄₃ on InGaAs₂", "family": "amorphous insulators on silicon, germanium and other cubic channels", "design": {"channel": "InGaAs2", "host": "Y", "guest": "Si", "share": 0.3, "nitrogen": 0.3}, "what": "one periodic stack of amorphous Y₀.₇Si₀.₃O₁N₀.₄₃ and InGaAs₂(001), with two interfaces", "formula": "Ga24In24Y42As40N28O69Si18", "method": "A stack is periodic, with two abrupt interfaces on InGaAs₂(001), and has no native oxide, interlayer, hydrogen or fixed charge. Both of the channel's faces end in Ga and In. The insulator has just enough extra anions to take the electrons of the faces' cut bonds. The channel is an unstrained, ordered cell of eight atoms, and not a random alloy. The insulator was melted and quenched between the faces by the learned potential PET-MAD, with every mass set to 25 u, under restraints that keep the channel whole, its back bonds free of anions, the anions apart and the film unpolarised. Then r²SCAN relaxed it for up to about eight steps at one k-point, with the channel's inner planes held, and lined up the two sides by the potentials at their atoms. The insulator's edges are medians over 6 cells of the glass alone, which PET-MAD quenched and r²SCAN relaxed. They are from PBE0 with 1/ε∞ of exact exchange, in one snapshot of PET-MAD's zero-point and 300 K vibrations. The channel's edges are HSE06's at r²SCAN's lattice, with the valence edge raised as spin–orbit coupling raises r²SCAN's. The code is our DFT code, but for the channel's lattice and spin–orbit shift and the glass's ε∞, which are VASP's.", "check_against_measurements": {"summary": "This method failed its check, against internal photoemission from one group on 12 channels and photoemission from seven groups on silicon. Between channels, a change in the insulator's conduction edge over the channel's valence edge was 0.68 eV off (root mean square), where 0.5 was allowed and predicting no change gives 0.70. A change of insulator was 0.69 eV off for electrons, against 0.64, and 0.87 for holes, against 0.92. Without silica, both were about twice as far off as predicting no change. Against internal photoemission, the conduction edges of insulators other than silica lay 0.5 eV too low on silicon, on average, and 0.5 eV too high on germanium. Barriers for holes were 0.7 eV too high on average, and Al₂O₃'s and HfO₂'s on silicon 0.9 to 2.3 eV too high. Nine of the alloy channels weren't compared, SiGe among them. The channel's gap, which the barrier for electrons subtracts, is unchecked, as are the density, the permittivity and the bonds.", "properties": {}}, "caveats": ["The potential feels no long-range field, and it sets where the ions near the interface end up, and so the interface's dipole. Melting eight pairs again in r²SCAN moved their mean barriers by up to 0.7 eV, and the standard errors leave that out.", "A stack has a gap if r²SCAN gives it over 0.3 eV at its one k-point. The others are averaged in, and the mean is unsound if they are the majority.", "By our own rule, a cell is partly crystallised if its cations' strongest Bragg peak is over half a perfect crystal's. Glassy ones have 0.15 to 0.4 of it, and some lie between.", "The hybrid's gaps of these glasses can miss those of real films by about 2 eV either way. Silica's is 9.9 eV against a measured 8.9 (Afanas'ev and Stesmans, 2000)."], "this_stack": {"electron_barrier_ev": 2.277, "hole_barrier_ev": 1.785, "r2scan_gap_at_one_k_point_ev": 1.309}, "mean_of_all_stacks": {"electron_barrier_ev": 2.56, "hole_barrier_ev": 1.503, "percent_with_a_gap": 90.0}, "partly_crystallised": false, "strongest_bragg_peak_of_the_cations": 0.175, "mean_atom_of_the_channel_faces": {"bonds_to_insulator_anions": 2.125, "bonds_to_insulator_cations": 0.062, "bonds_along_the_face": 0.0, "share_with_under_four_bonds": 0.062}, "largest_force_left_ev_angstrom": 0.125, "quench_ps": 14.1, "structure_from_learned_potential": {"lattice_angstrom": [[11.782, 0.0, 0.0], [0.0, 11.782, 0.0], [0.0, 0.0, 32.349]], "sites_fractional": [["Ga", 0.9883, 0.0065, 0.4562], ["In", 0.2587, 0.3295, 0.4591], ["Ga", 0.9975, 0.5028, 0.4584], ["In", 0.2521, 0.7788, 0.4572], ["Ga", 0.4802, 0.0047, 0.4542], ["In", 0.7684, 0.2932, 0.4622], ["Ga", 0.5046, 0.5097, 0.4422], ["In", 0.7867, 0.7823, 0.4527], ["As", 0.1065, 0.3861, 0.4076], ["As", 0.3737, 0.1459, 0.4133], ["As", 0.1132, 0.8871, 0.4102], ["As", 0.3793, 0.6441, 0.4077], ["As", 0.6255, 0.3757, 0.4061], ["As", 0.8797, 0.1419, 0.4123], ["As", 0.6111, 0.8764, 0.4138], ["As", 0.8866, 0.6283, 0.4098], ["Ga", 0.9978, 0.2488, 0.3634], ["In", 0.2565, 0.0084, 0.3651], ["Ga", 0.0034, 0.752, 0.3643], ["In", 0.2519, 0.5061, 0.3633], ["Ga", 0.4999, 0.2475, 0.3642], ["In", 0.7499, 0.0053, 0.3664], ["Ga", 0.5038, 0.7551, 0.3631], ["In", 0.7559, 0.506, 0.3624], ["As", 0.1151, 0.125, 0.3187], ["As", 0.385, 0.375, 0.3187], ["As", 0.1151, 0.625, 0.3187], ["As", 0.385, 0.875, 0.3187], ["As", 0.6151, 0.125, 0.3187], ["As", 0.885, 0.375, 0.3187], ["As", 0.6151, 0.625, 0.3187], ["As", 0.885, 0.875, 0.3187], ["Ga", 0.0, 0.0, 0.2731], ["In", 0.25, 0.25, 0.2731], ["Ga", 0.0, 0.5, 0.2731], ["In", 0.25, 0.75, 0.2731], ["Ga", 0.5, 0.0, 0.2731], ["In", 0.75, 0.25, 0.2731], ["Ga", 0.5, 0.5, 0.2731], ["In", 0.75, 0.75, 0.2731], ["As", 0.1151, 0.375, 0.2276], ["As", 0.385, 0.125, 0.2276], ["As", 0.1151, 0.875, 0.2276], ["As", 0.385, 0.625, 0.2276], ["As", 0.6151, 0.375, 0.2276], ["As", 0.885, 0.125, 0.2276], ["As", 0.6151, 0.875, 0.2276], ["As", 0.885, 0.625, 0.2276], ["Ga", 0.0, 0.25, 0.1821], ["In", 0.25, 0.0, 0.1821], ["Ga", 0.0, 0.75, 0.1821], ["In", 0.25, 0.5, 0.1821], ["Ga", 0.5, 0.25, 0.1821], ["In", 0.75, 0.0, 0.1821], ["Ga", 0.5, 0.75, 0.1821], ["In", 0.75, 0.5, 0.1821], ["As", 0.1151, 0.125, 0.1366], ["As", 0.385, 0.375, 0.1366], ["As", 0.1151, 0.625, 0.1366], ["As", 0.385, 0.875, 0.1366], ["As", 0.6151, 0.125, 0.1366], ["As", 0.885, 0.375, 0.1366], ["As", 0.6151, 0.625, 0.1366], ["As", 0.885, 0.875, 0.1366], ["Ga", 0.9943, 0.0091, 0.0903], ["In", 0.24, 0.2617, 0.0885], ["Ga", 0.9895, 0.5093, 0.087], ["In", 0.2502, 0.7474, 0.094], ["Ga", 0.499, 0.0057, 0.0947], ["In", 0.7556, 0.2469, 0.0868], ["Ga", 0.5, 0.4941, 0.0914], ["In", 0.7616, 0.7383, 0.0905], ["As", 0.104, 0.3948, 0.0359], ["As", 0.3827, 0.1245, 0.048], ["As", 0.1042, 0.8688, 0.053], ["As", 0.3747, 0.613, 0.0494], ["As", 0.6147, 0.3747, 0.0394], ["As", 0.8812, 0.1212, 0.0336], ["As", 0.6197, 0.8797, 0.0556], ["As", 0.8727, 0.6179, 0.0344], ["Ga", 0.9762, 0.2811, 0.9892], ["In", 0.2661, 0.9644, 0.0135], ["Ga", 0.9985, 0.7669, 0.997], ["In", 0.2111, 0.5617, 0.9938], ["Ga", 0.4952, 0.2378, 1.0], ["In", 0.7619, 0.9268, 0.9973], ["Ga", 0.4982, 0.752, 0.0174], ["In", 0.671, 0.5298, 0.9819], ["O", 0.1478, 0.9534, 0.5589], ["O", 0.6117, 0.0869, 0.5791], ["N", 0.8408, 0.6332, 0.5843], ["O", 0.914, 0.1796, 0.5868], ["Si", 0.3717, 0.0245, 0.8697], ["Y", 0.6024, 0.0509, 0.8281], ["Y", 0.0063, 0.3132, 0.8896], ["N", 0.941, 0.6916, 0.7195], ["Si", 0.8067, 0.1093, 0.8717], ["Y", 0.7097, 0.5381, 0.5308], ["O", 0.5184, 0.3145, 0.5753], ["Y", 0.9914, 0.0169, 0.7166], ["O", 0.943, 0.8892, 0.7654], ["O", 0.7449, 0.6275, 0.8121], ["N", 0.2941, 0.1415, 0.8803], ["Y", 0.984, 0.2467, 0.525], ["N", 0.3258, 0.28, 0.8061], ["O", 0.6046, 0.2526, 0.6537], ["Y", 0.4046, 0.4447, 0.9176], ["O", 0.3117, 0.629, 0.6196], ["N", 0.9072, 0.8687, 0.9655], ["O", 0.0697, 0.1055, 0.4929], ["Y", 0.9707, 0.5093, 0.7093], ["Y", 0.7879, 0.8218, 0.7983], ["Y", 0.2095, 0.7875, 0.5841], ["Y", 0.2437, 0.5384, 0.8295], ["O", 0.0271, 0.8038, 0.6049], ["Y", 0.7171, 0.2549, 0.5727], ["O", 0.425, 0.7579, 0.7768], ["O", 0.5785, 0.4864, 0.6588], ["Si", 0.8539, 0.5156, 0.6146], ["O", 0.9738, 0.154, 0.7719], ["O", 0.7337, 0.0864, 0.916], ["O", 0.3112, 0.5845, 0.941], ["O", 0.4893, 0.7386, 0.9059], ["Y", 0.4507, 0.5095, 0.6034], ["O", 0.5436, 0.3286, 0.7238], ["O", 0.6342, 0.9864, 0.6891], ["O", 0.4192, 0.4024, 0.4695], ["N", 0.106, 0.4728, 0.7693], ["Y", 0.1645, 0.4999, 0.6208], ["N", 0.5542, 0.0774, 0.4996], ["Y", 0.9558, 0.5708, 0.8123], ["N", 0.1665, 0.5536, 0.6887], ["Y", 0.2339, 0.0011, 0.6804], ["O", 0.4101, 0.3594, 0.6543], ["O", 0.5738, 0.596, 0.4828], ["N", 0.2702, 0.3502, 0.7238], ["O", 0.8286, 0.9008, 0.5706], ["N", 0.5992, 0.6896, 0.9787], ["O", 0.0808, 0.5726, 0.8579], ["N", 0.203, 0.0004, 0.9555], ["Y", 0.2476, 0.8543, 0.7774], ["O", 0.3996, 0.0489, 0.5657], ["O", 0.6069, 0.8701, 0.8094], ["Si", 0.0255, 0.782, 0.7452], ["O", 0.3866, 0.8397, 0.9912], ["N", 0.1309, 0.8506, 0.7172], ["Y", 0.4736, 0.7245, 0.5127], ["Si", 0.6013, 0.0353, 0.9285], ["O", 0.0522, 0.6314, 0.4898], ["O", 0.3958, 0.3037, 0.9626], ["N", 0.177, 0.4504, 0.5071], ["N", 0.8897, 0.906, 0.4835], ["O", 0.0822, 0.2286, 0.9481], ["N", 0.3948, 0.9914, 0.8176], ["Y", 0.6896, 0.7735, 0.5851], ["Si", 0.7253, 0.8813, 0.686], ["O", 0.7816, 0.2716, 0.7713], ["O", 0.8343, 0.1416, 0.7102], ["Si", 0.2226, 0.3554, 0.5444], ["O", 0.7026, 0.7093, 0.9022], ["O", 0.2742, 0.7191, 0.839], ["O", 0.1186, 0.236, 0.8377], ["Y", 0.3592, 0.1148, 0.7669], ["Y", 0.0197, 0.251, 0.6383], ["O", 0.276, 0.8589, 0.6395], ["N", 0.6564, 0.4208, 0.8125], ["N", 0.645, 0.9027, 0.9422], ["Y", 0.8353, 0.8471, 0.8987], ["O", 0.3609, 0.9481, 0.7282], ["Y", 0.9074, 0.745, 0.6538], ["Si", 0.5247, 0.018, 0.5466], ["Y", 0.5297, 0.8968, 0.7464], ["Y", 0.9938, 0.9915, 0.5986], ["O", 0.3652, 0.9137, 0.4824], ["O", 0.5621, 0.8817, 0.546], ["N", 0.2767, 0.6907, 0.515], ["O", 0.5826, 0.1443, 0.962], ["O", 0.8583, 0.9199, 0.6776], ["O", 0.8833, 0.3895, 0.8348], ["Si", 0.2573, 0.254, 0.8512], ["N", 0.3326, 0.5539, 0.7585], ["O", 0.1292, 0.7104, 0.9693], ["O", 0.8779, 0.3354, 0.9471], ["Y", 0.2604, 0.1771, 0.9464], ["Si", 0.1649, 0.5916, 0.519], ["Y", 0.4428, 0.8066, 0.8449], ["N", 0.5106, 0.0361, 0.8887], ["O", 0.1079, 0.3132, 0.5702], ["Y", 0.4601, 0.1793, 0.6143], ["Y", 0.0949, 0.7767, 0.8554], ["O", 0.5607, 0.6284, 0.5661], ["O", 0.192, 0.3195, 0.6457], ["Y", 0.7597, 0.9992, 0.5188], ["N", 0.2877, 0.2447, 0.5192], ["O", 0.5536, 0.0907, 0.7626], ["Y", 0.2977, 0.7841, 0.9386], ["N", 0.6141, 0.4471, 0.9235], ["Si", 0.2941, 0.2958, 0.6779], ["O", 0.1417, 0.9307, 0.8203], ["Si", 0.5403, 0.3637, 0.6758], ["Y", 0.4883, 0.274, 0.5093], ["Y", 0.4649, 0.4063, 0.7856], ["O", 0.908, 0.7461, 0.8451], ["N", 0.0633, 0.074, 0.654], ["N", 0.9388, 0.1444, 0.8855], ["N", 0.5688, 0.5731, 0.7584], ["O", 0.6645, 0.3555, 0.5139], ["Y", 0.2456, 0.0534, 0.5175], ["O", 0.7855, 0.5123, 0.7441], ["Y", 0.94, 0.7459, 0.5417], ["Si", 0.7633, 0.3259, 0.8206], ["O", 0.0853, 0.7225, 0.7863], ["Si", 0.8886, 0.2291, 0.7436], ["O", 0.1135, 0.6194, 0.5658], ["O", 0.4596, 0.6948, 0.703], ["O", 0.7756, 0.4209, 0.5906], ["O", 0.3434, 0.1644, 0.671], ["Si", 0.4451, 0.6409, 0.7502], ["N", 0.706, 0.7747, 0.6516], ["O", 0.4424, 0.5093, 0.85], ["O", 0.7025, 0.8151, 0.7315], ["Si", 0.6044, 0.7626, 0.934], ["O", 0.902, 0.4029, 0.4885], ["O", 0.3015, 0.4261, 0.5772], ["N", 0.7234, 0.221, 0.8537], ["O", 0.7613, 0.7159, 0.5137], ["Si", 0.2176, 0.4888, 0.7333], ["O", 0.9673, 0.3128, 0.7154], ["O", 0.1837, 0.103, 0.7406], ["Y", 0.2791, 0.7143, 0.6812], ["Y", 0.6524, 0.1619, 0.7141], ["O", 0.9774, 0.4557, 0.6282], ["N", 0.7987, 0.9894, 0.842], ["Y", 0.0094, 0.0429, 0.8312], ["Y", 0.7076, 0.283, 0.929], ["O", 0.3236, 0.9022, 0.8877], ["Y", 0.6233, 0.5578, 0.8684], ["Y", 0.023, 0.0252, 0.9428], ["O", 0.8064, 0.1783, 0.5152], ["O", 0.8205, 0.5568, 0.6617], ["Y", 0.6694, 0.6247, 0.6966], ["Si", 0.6926, 0.5313, 0.7806], ["O", 0.0116, 0.917, 0.8892], ["Y", 0.1352, 0.2759, 0.7687], ["O", 0.25, 0.3681, 0.882]]}, "structure_after_r2scan": {"lattice_angstrom": [[11.782, 0.0, 0.0], [0.0, 11.782, 0.0], [0.0, 0.0, 32.349]], "sites_fractional": [["Ga", 0.9908, 0.9966, 0.4575], ["In", 0.2615, 0.3174, 0.4615], ["Ga", 0.9946, 0.4951, 0.4579], ["In", 0.2577, 0.7666, 0.4586], ["Ga", 0.4827, 0.9946, 0.4557], ["In", 0.7717, 0.282, 0.4628], ["Ga", 0.5063, 0.5007, 0.4437], ["In", 0.7887, 0.772, 0.4547], ["As", 0.1097, 0.3784, 0.4092], ["As", 0.3767, 0.1386, 0.4142], ["As", 0.1163, 0.878, 0.4121], ["As", 0.3836, 0.6371, 0.4082], ["As", 0.6269, 0.3675, 0.407], ["As", 0.8842, 0.135, 0.4127], ["As", 0.6138, 0.8702, 0.4146], ["As", 0.888, 0.623, 0.4094], ["Ga", 0.9979, 0.2475, 0.3636], ["In", 0.2538, 0.0048, 0.366], ["Ga", 0.0034, 0.7502, 0.3645], ["In", 0.25, 0.503, 0.3641], ["Ga", 0.4985, 0.2452, 0.3645], ["In", 0.749, 0.0031, 0.367], ["Ga", 0.5035, 0.7531, 0.3633], ["In", 0.7527, 0.5024, 0.3629], ["As", 0.1151, 0.125, 0.3187], ["As", 0.385, 0.375, 0.3187], ["As", 0.1151, 0.625, 0.3187], ["As", 0.385, 0.875, 0.3187], ["As", 0.6151, 0.125, 0.3187], ["As", 0.885, 0.375, 0.3187], ["As", 0.6151, 0.625, 0.3187], ["As", 0.885, 0.875, 0.3187], ["Ga", 0.0, 0.0, 0.2731], ["In", 0.25, 0.25, 0.2731], ["Ga", 0.0, 0.5, 0.2731], ["In", 0.25, 0.75, 0.2731], ["Ga", 0.5, 0.0, 0.2731], ["In", 0.75, 0.25, 0.2731], ["Ga", 0.5, 0.5, 0.2731], ["In", 0.75, 0.75, 0.2731], ["As", 0.1151, 0.375, 0.2276], ["As", 0.385, 0.125, 0.2276], ["As", 0.1151, 0.875, 0.2276], ["As", 0.385, 0.625, 0.2276], ["As", 0.6151, 0.375, 0.2276], ["As", 0.885, 0.125, 0.2276], ["As", 0.6151, 0.875, 0.2276], ["As", 0.885, 0.625, 0.2276], ["Ga", 0.0, 0.25, 0.1821], ["In", 0.25, 0.0, 0.1821], ["Ga", 0.0, 0.75, 0.1821], ["In", 0.25, 0.5, 0.1821], ["Ga", 0.5, 0.25, 0.1821], ["In", 0.75, 0.0, 0.1821], ["Ga", 0.5, 0.75, 0.1821], ["In", 0.75, 0.5, 0.1821], ["As", 0.1151, 0.125, 0.1366], ["As", 0.385, 0.375, 0.1366], ["As", 0.1151, 0.625, 0.1366], ["As", 0.385, 0.875, 0.1366], ["As", 0.6151, 0.125, 0.1366], ["As", 0.885, 0.375, 0.1366], ["As", 0.6151, 0.625, 0.1366], ["As", 0.885, 0.875, 0.1366], ["Ga", 0.9973, 0.0063, 0.0894], ["In", 0.2441, 0.2562, 0.0875], ["Ga", 0.9908, 0.5065, 0.0864], ["In", 0.253, 0.7446, 0.0945], ["Ga", 0.5012, 0.0033, 0.0942], ["In", 0.7576, 0.2444, 0.0865], ["Ga", 0.5032, 0.4897, 0.0914], ["In", 0.7615, 0.7376, 0.0898], ["As", 0.1071, 0.3883, 0.0369], ["As", 0.382, 0.1136, 0.047], ["As", 0.106, 0.8619, 0.0535], ["As", 0.3777, 0.6093, 0.0509], ["As", 0.6157, 0.369, 0.0404], ["As", 0.8818, 0.1153, 0.0344], ["As", 0.618, 0.8764, 0.0543], ["As", 0.8739, 0.6141, 0.0342], ["Ga", 0.9792, 0.2736, 0.9896], ["In", 0.2686, 0.9473, 0.0107], ["Ga", 0.0042, 0.7602, 0.9968], ["In", 0.2172, 0.5544, 0.996], ["Ga", 0.5015, 0.2258, 0.0008], ["In", 0.766, 0.9206, 0.9972], ["Ga", 0.4979, 0.7455, 0.0162], ["In", 0.6748, 0.5217, 0.9824], ["O", 0.1517, 0.9386, 0.5597], ["O", 0.6122, 0.0789, 0.5806], ["N", 0.8451, 0.6202, 0.5863], ["O", 0.9139, 0.1674, 0.5872], ["Si", 0.3856, 0.0246, 0.8701], ["Y", 0.6126, 0.0407, 0.8267], ["Y", 0.0133, 0.3054, 0.8894], ["N", 0.9499, 0.6775, 0.7256], ["Si", 0.8144, 0.1001, 0.8722], ["Y", 0.714, 0.5254, 0.5323], ["O", 0.522, 0.3092, 0.5753], ["Y", 0.9962, 0.0033, 0.7162], ["O", 0.9598, 0.8802, 0.7682], ["O", 0.7506, 0.6185, 0.8148], ["N", 0.3076, 0.1398, 0.883], ["Y", 0.9869, 0.2364, 0.5247], ["N", 0.3325, 0.2714, 0.8071], ["O", 0.6036, 0.2427, 0.6535], ["Y", 0.4118, 0.4301, 0.9181], ["O", 0.3168, 0.6151, 0.6215], ["N", 0.9119, 0.8627, 0.9663], ["O", 0.0731, 0.0933, 0.4946], ["Y", 0.9789, 0.4948, 0.711], ["Y", 0.7955, 0.8102, 0.7975], ["Y", 0.2142, 0.7744, 0.585], ["Y", 0.2479, 0.5279, 0.8336], ["O", 0.0321, 0.7908, 0.6072], ["Y", 0.7222, 0.2421, 0.5734], ["O", 0.4093, 0.7523, 0.779], ["O", 0.5803, 0.4757, 0.6615], ["Si", 0.8577, 0.503, 0.6166], ["O", 0.9803, 0.141, 0.7722], ["O", 0.7463, 0.0751, 0.9174], ["O", 0.3216, 0.5672, 0.9442], ["O", 0.5098, 0.7214, 0.9022], ["Y", 0.455, 0.4957, 0.6039], ["O", 0.5445, 0.3141, 0.7251], ["O", 0.6405, 0.9717, 0.6878], ["O", 0.42, 0.3951, 0.4716], ["N", 0.1095, 0.4592, 0.7707], ["Y", 0.1691, 0.4886, 0.6223], ["N", 0.5559, 0.0669, 0.5013], ["Y", 0.9585, 0.5585, 0.8121], ["N", 0.1722, 0.5404, 0.6906], ["Y", 0.2406, 0.9898, 0.6783], ["O", 0.4109, 0.3517, 0.656], ["O", 0.5779, 0.5832, 0.4848], ["N", 0.2736, 0.3349, 0.7258], ["O", 0.833, 0.8883, 0.5719], ["N", 0.6028, 0.6819, 0.9797], ["O", 0.0806, 0.5596, 0.858], ["N", 0.2004, 0.9979, 0.9558], ["Y", 0.249, 0.8823, 0.7741], ["O", 0.4022, 0.0327, 0.5677], ["O", 0.6112, 0.8565, 0.8094], ["Si", 0.0399, 0.7711, 0.7471], ["O", 0.3843, 0.8228, 0.9878], ["N", 0.1355, 0.8425, 0.7153], ["Y", 0.4782, 0.7122, 0.5142], ["Si", 0.6117, 0.0278, 0.9285], ["O", 0.0554, 0.6153, 0.4914], ["O", 0.4023, 0.2934, 0.9643], ["N", 0.1812, 0.4339, 0.5108], ["N", 0.8939, 0.8947, 0.4851], ["O", 0.0857, 0.224, 0.9492], ["N", 0.4034, 0.9935, 0.8174], ["Y", 0.6961, 0.7602, 0.5867], ["Si", 0.7315, 0.8673, 0.6862], ["O", 0.7892, 0.2616, 0.7732], ["O", 0.838, 0.128, 0.7117], ["Si", 0.2278, 0.3372, 0.547], ["O", 0.7207, 0.6945, 0.9071], ["O", 0.2815, 0.6982, 0.8606], ["O", 0.1266, 0.2239, 0.8387], ["Y", 0.3767, 0.119, 0.7638], ["Y", 0.0233, 0.2395, 0.6371], ["O", 0.2825, 0.8445, 0.6401], ["N", 0.6617, 0.4121, 0.8147], ["N", 0.6486, 0.8935, 0.9428], ["Y", 0.8436, 0.8366, 0.8982], ["O", 0.3746, 0.9484, 0.7254], ["Y", 0.917, 0.7297, 0.6573], ["Si", 0.5278, 0.0066, 0.5482], ["Y", 0.534, 0.8816, 0.7459], ["Y", 0.9975, 0.9775, 0.5992], ["O", 0.3693, 0.9012, 0.484], ["O", 0.5691, 0.8713, 0.5474], ["N", 0.2806, 0.6758, 0.5162], ["O", 0.5934, 0.1351, 0.9633], ["O", 0.8654, 0.9047, 0.679], ["O", 0.8884, 0.3807, 0.8365], ["Si", 0.2643, 0.2459, 0.8522], ["N", 0.3372, 0.5403, 0.7609], ["O", 0.1338, 0.6982, 0.9698], ["O", 0.8806, 0.3265, 0.948], ["Y", 0.2632, 0.1699, 0.9483], ["Si", 0.1688, 0.5759, 0.5203], ["Y", 0.4438, 0.8019, 0.8452], ["N", 0.5255, 0.0381, 0.8877], ["O", 0.1133, 0.2883, 0.5715], ["Y", 0.4577, 0.1743, 0.6126], ["Y", 0.1016, 0.7664, 0.855], ["O", 0.5644, 0.6172, 0.5674], ["O", 0.1922, 0.3108, 0.6479], ["Y", 0.7623, 0.9859, 0.5197], ["N", 0.2967, 0.2293, 0.5215], ["O", 0.5668, 0.0759, 0.7611], ["Y", 0.3032, 0.759, 0.9328], ["N", 0.6184, 0.4392, 0.9246], ["Si", 0.296, 0.2866, 0.6788], ["O", 0.1569, 0.9252, 0.8261], ["Si", 0.5413, 0.3517, 0.6772], ["Y", 0.4949, 0.2642, 0.509], ["Y", 0.4704, 0.3999, 0.7887], ["O", 0.9165, 0.7359, 0.8434], ["N", 0.0691, 0.0632, 0.6546], ["N", 0.9472, 0.1347, 0.8852], ["N", 0.5708, 0.5727, 0.7633], ["O", 0.6708, 0.3429, 0.5149], ["Y", 0.2503, 0.039, 0.5181], ["O", 0.7852, 0.5047, 0.746], ["Y", 0.9456, 0.7304, 0.5433], ["Si", 0.7687, 0.3168, 0.8218], ["O", 0.1141, 0.721, 0.7868], ["Si", 0.893, 0.2163, 0.7448], ["O", 0.1175, 0.6075, 0.567], ["O", 0.4642, 0.6909, 0.7068], ["O", 0.7783, 0.4079, 0.5933], ["O", 0.3455, 0.156, 0.6714], ["Si", 0.4444, 0.6343, 0.7535], ["N", 0.7146, 0.7577, 0.6534], ["O", 0.4466, 0.4953, 0.8514], ["O", 0.7099, 0.806, 0.7323], ["Si", 0.6155, 0.7521, 0.9346], ["O", 0.9031, 0.394, 0.4891], ["O", 0.3041, 0.4068, 0.5809], ["N", 0.7305, 0.2121, 0.8553], ["O", 0.7688, 0.7011, 0.5152], ["Si", 0.2224, 0.4752, 0.7355], ["O", 0.9708, 0.3004, 0.7167], ["O", 0.1961, 0.0777, 0.7467], ["Y", 0.284, 0.7023, 0.6828], ["Y", 0.6572, 0.1463, 0.7112], ["O", 0.982, 0.4434, 0.6292], ["N", 0.8054, 0.9791, 0.8425], ["Y", 0.0157, 0.0299, 0.8312], ["Y", 0.7122, 0.2745, 0.9282], ["O", 0.3454, 0.9023, 0.8905], ["Y", 0.626, 0.5558, 0.8705], ["Y", 0.0245, 0.0183, 0.9418], ["O", 0.8106, 0.1643, 0.5154], ["O", 0.8273, 0.5441, 0.6642], ["Y", 0.6726, 0.6114, 0.6986], ["Si", 0.6951, 0.5244, 0.7833], ["O", 0.0167, 0.9031, 0.8897], ["Y", 0.1399, 0.2621, 0.7706], ["O", 0.2503, 0.3627, 0.8818]]}, "definitions": "The barrier for holes is the channel's valence edge less the insulator's, and that for electrons is the insulator's conduction edge less the channel's. By our own rule, the glass's valence edge passes over one filled level for every 20 anions, which in oxides usually puts it 0.2 to 0.7 eV under the highest, and with nitrogen can put it further. Its conduction edge passes over up to as many empty levels that are spread over fewer than ten atoms.", "run_times": ["r²SCAN and HSE06 on the channel's crystal in our DFT code (8 atoms): 279 s on 16 vCPUs (AMD EPYC).", "melt, quench and vibrations of the glass with PET-MAD, 6 runs (107 atoms): 1,615 to 1,729 s each on 4 vCPUs (Intel Xeon).", "r²SCAN relaxation of the glass in our DFT code, 6 runs (107 atoms): 178 to 528 s each on 16 vCPUs (AMD EPYC, Intel Xeon).", "levels of the glass in our DFT code, once with HSE06 and twice with dielectric-dependent PBE0, 6 runs (107 atoms): 208 to 391 s each on 16 vCPUs (AMD EPYC, Intel Xeon).", "melt and quench of the insulator on the channel with PET-MAD, 10 runs (245 atoms): 711 to 1,423 s each on 16 vCPUs (Intel Xeon).", "r²SCAN relaxation of the stack in our DFT code, 10 runs (245 atoms): 233 to 902 s each on 16 vCPUs (AMD EPYC, Intel Xeon)."]}